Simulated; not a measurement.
{"formula": "FeF3", "space_group": "P6/mmm", "property": "magnetic ordering temperature, exchange couplings and magnons", "method": {"name": "r²SCAN+U (U = 2.5 eV on Fe) fit to collinear orders' energies, with a classical Monte Carlo", "program": "The DFT code and UppASD 6.0.2", "known_error": "On oxides and fluorides with a U it was mostly too low, and came within a quarter of the measured ordering temperature for 7 of 9 in our first test but only 1 of 11 in a second, where it gave 0.1 to 2 times the measured one, and it was far too high for a ferromagnetic iodide."}, "notes": ["These values belong to the calculated collinear order, which may well not be the real one, and another order would have others.", "The couplings are from the energies of collinear orders, with the relaxed crystal held. 14 runs were made, in cells of up to 24 atoms. The k-meshes have 24 to 54 points.", "The model leaves out anisotropy, which can hold a collinear order against a small gain.", "The Curie–Weiss temperature is much rougher than an ordering temperature, and can have the wrong sign where couplings compete.", "A coupling's neighbours are the number of such pairs that an atom of its first site has, on average.", "With the same couplings, quantum spins S would have mean-field and Curie–Weiss temperatures (S + 1)/S times as large as these classical ones.", "With a U the couplings and magnons may still be too strong. Classical spins order too low, which can hide that in the temperature.", "The remaining notes are on the crystal's structure and ground state.", "In our tests on five chlorides and bromides, the gap in r²SCAN with a U was up to 1.5 eV too narrow. We have tested no fluoride, whose gap may be several eV too narrow.", "r²SCAN+U can choose the wrong magnetic order, or give one to a crystal that really has none."], "caution": "Some of these results are doubtful; see the notes after them.", "values": {"neel_temperature_K": null, "mean_field_temperature_K": null, "curie_weiss_temperature_K": -617, "model_keeps_the_order": false, "magnon_bandwidth_meV": null, "mean_spins_with_what_they_induce_μB": {"Fe": 5.0}, "chief_couplings": [{"pair": "Fe–Fe", "distance_Å": 3.74, "neighbours": 4, "spins": "67% opposed", "J_meV": -23.7}, {"pair": "Fe–Fe", "distance_Å": 3.86, "neighbours": 2, "spins": "opposed", "J_meV": -29.7}, {"pair": "Fe–Fe", "distance_Å": 5.37, "neighbours": 8, "spins": "33% opposed", "J_meV": -0.33}, {"pair": "Fe–Fe", "distance_Å": 6.47, "neighbours": 4, "spins": "33% opposed", "J_meV": -0.39}, {"pair": "Fe–Fe", "distance_Å": 7.47, "neighbours": 4, "spins": "67% opposed", "J_meV": -0.24}]}, "measured": ["Measured: Curie-Weiss temperature -600 K (hexagonal tungsten bronze, approximate).", "Measured: Curie-Weiss temperature -600 K (hexagonal tungsten bronze, approximate value)."], "structure": {"cell": {"a": 7.472, "c": 3.858}, "sites": [["Fe", "3f", 0.5, 0, 0], ["F", "3g", 0.5, 0, 0.5], ["F", "6l", 0.2117, 0.4234, 0]], "relaxed_in": "r²SCAN+U (U = 2.5 eV on Fe)", "starting_structure": "a calculated one from the Open Quantum Materials Database"}, "ground_state": {"method": "r²SCAN+U", "program": "dft", "energy_above_hull_meV_per_atom": 19, "magnetic_order": "antiferromagnetic"}, "notes_on_the_results": {"notes": ["They are fitted to E = −Σ J e·e over pairs of unit vectors, so a positive J favours parallel spins. There are 7 couplings, out to 7.5 Å, which take in those of longer bonds. Of the couplings, 2 are too small to tell from none, and taken as none. The fit misses the energies by 0.04 meV per spin, where those energies span 120 meV per spin.", "All of one atom's couplings add up to: Fe +90.0 meV. In such a sum each counts as positive where it favours this order. In the model, parallel spins lie 125 meV per spin above this order, with the structure held.", "Cooled in UppASD, the model ends in a spiral or canted state, 7.6 meV per spin below this order. That gain is 14.5% of the cooled state's energy. In that state the Fe–Fe pairs at 3.74 Å that are parallel in this order have a mean cosine of −0.50, and the Fe–Fe pairs at 3.74 Å that are opposed in this order have a mean cosine of −0.50.", "In a classical Monte Carlo (UppASD) the cooled state orders at 112 K, against 408 K in mean field. Since that state isn't the collinear order that was calculated, neither of its temperatures is given as a value.", "The remaining notes are on the crystal's structure and ground state.", "The crystal lies 19 meV per atom above another structure of this formula, a measured one (COD 1000476) in space group R-3c.", "A non-collinear magnetic order, of which none was calculated, is likely to be lower."]}, "run_times": {"this_property": ["r²SCAN+U single point, 14 runs (spin-polarised): from 8 s (12 atoms, 54 k-points) to 53 s (24 atoms, 24 k-points) on 4 vCPUs (Intel Xeon), summing to 6.5 min.", "UppASD, classical Heisenberg Monte Carlo temperature scan with the model's ground state (6 spins and 66 couplings per cell, supercells of some thousands of spins): 30 s on 16 vCPUs (AMD EPYC).", "Together these used 34 vCPU-minutes."]}}